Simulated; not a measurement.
{"formula": "Co5Ge3", "space_group": "Cmmm", "property": "surface energy and work function", "of": {"face": "(2 2 1)", "termination": "CoGe, with Co3Ge at 0.18 Å beneath it as cut"}, "method": {"name": "r²SCAN on a slab", "program": "dft", "known_error": "In our r²SCAN tests on four faces of Fe and Ni, work functions were 0.25 to 1.0 eV too low, and Fe's mean surface energy matched measurement; other magnets' are untested."}, "notes": ["The slab was started in the crystal's magnetic order, and no other was tried at the face.", "The surface stress is rough: in our test on one face of a metal, it went from 0.8 to 1.9 N/m with the mesh and the thickness.", "The moments are sizes, for each element's outermost atoms, however deep those lie. Each is within a sphere whose radius is about 0.4 of its atom's shortest bond, so a change in that bond at the face changes the value by that alone.", "The cut breaks 31.2 Co–Ge (2.32 to 2.58 Å) and 20.1 Co–Co (2.48 to 2.69 Å) bonds per nm², for the two new faces together.", "The slab is bare and stoichiometric. A learned potential (PET-OMat) chose its cut and starting positions, from which r²SCAN relaxed it. A reconstruction may have been missed, and no other thickness was tried.", "The remaining notes are on the crystal's structure and ground state.", "r²SCAN puts the magnetic metals Cr, Fe and Co too low in energy beside many of their compounds, so one that has been made can seem unstable, most of all where that element is among its competing phases.", "r²SCAN can give a metal moments that are too large, or that the real one lacks, and can choose the wrong order."], "caution": "The crystal's structure or ground state is in some doubt; see the notes after the results.", "structure": {"cell": {"a": 6.437, "b": 7.53, "c": 3.809}, "sites": [["Co", "2a", 0, 0, 0], ["Co", "4e", 0.25, 0.25, 0], ["Co", "4h", 0.2936, 0, 0.5], ["Ge", "2b", 0.5, 0, 0], ["Ge", "4j", 0, 0.2059, 0.5]], "relaxed_in": "r²SCAN", "starting_structure": "a calculated one from the Alexandria database", "slab": {"atoms": 48, "thickness_A": 12.4, "surface_cell": {"a": 4.95, "b": 9.09, "gamma": 85.1}}}, "values": {"surface_energy_J_per_m2": 1.36, "work_function_eV": 4.65, "tensile_surface_stress_averaged_over_directions_N_per_m": 2.9, "outer_atoms_move_out_from_slab_middle_A": {"Co": -0.07, "Ge": 0.07}, "moment_within_spheres_of_topmost_atoms_μB": {"Co": 1.33}, "their_moment_within_spheres_in_the_crystal_μB": {"Co": 0.0}}, "ground_state": {"method": "r²SCAN", "program": "dft", "energy_above_hull_meV_per_atom": 97, "magnetic_order": "antiferromagnetic"}, "notes_on_the_results": {"notes": ["The remaining notes are on the crystal's structure and ground state.", "Another structure of this formula, one built by analogy with a form of Ni₅Ge₃, in space group C2/c, lies 19 meV per atom below the crystal."]}, "run_times": {"this_property": ["The learned potential PET-OMat, first guess at the structure, which DFT may not use (16 atoms): 14 s on 4 vCPUs (AMD EPYC).", "The learned potential PET-OMat, screening and relaxations of candidate slabs, 3 runs (at most 96 atoms): from 35 s (1 face) to 3.1 min (12 faces) on 16 vCPUs (Intel Xeon), summing to 5.0 min.", "r²SCAN relaxation in a fixed cell, 4 runs (spin-polarised, cell with vacuum): from 5.0 min (32 atoms, 64 k-points, 6 steps) to 12 min (48 atoms, 32 k-points, 5 steps) on 16 vCPUs (Intel Xeon), summing to 38 min.", "r²SCAN single point, 7 runs (spin-polarised): from 72 s (16 atoms, 1,089 k-points) to 13 min (48 atoms, 66 k-points, cell with vacuum) on 16 vCPUs, summing to 37 min.", "Together these used 21 vCPU-hours.", "These runs were for 4 cuts of its faces together."]}}